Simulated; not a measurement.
{"formula": "K2PdCl4", "space_group": "P4/mmm", "property": "electronic permittivity and Born charges", "method": {"name": "HSE06 perturbation theory, with the ions held, on the structure from r²SCAN+rVV10", "program": "dft", "known_error": "In our tests of HSE06 on 19 crystals without moments, the electronic permittivity was typically 2% from the measured one, and at worst 35% too low."}, "notes": ["The indices and the reflectance, at normal incidence, hold well below the gap and above the vibrations, and the polarisability is by Clausius and Mossotti's relation. A single permittivity is a mean over directions, and the single index and the reflectance follow from the mean electronic permittivity. The principal indices are listed lowest first, and the birefringence is their spread.", "Tensors have x along a and y in the plane of a and b, and a Born tensor is that of the atom at its site's listed position, with a row for each direction of the field.", "The structure's stability wasn't tested in HSE06.", "The remaining notes are on the crystal's structure and ground state.", "In our tests on compounds of Rh, Ir, Pd, Pt or Au with oxygen or a halogen, the gap in r²SCAN+rVV10 was typically 30 to 50% narrower than HSE06's, which may itself be too wide."], "values": {"electronic_permittivity": 2.66, "refractive_index": 1.63, "principal_refractive_indices": [1.526, 1.679, 1.679], "birefringence": 0.153, "reflectance_below_the_gap": 0.057, "electronic_polarisability_Å3_per_formula_unit": 16.7, "electronic_permittivity_tensor": [[2.82, 0, 0], [0, 2.82, 0], [0, 0, 2.33]], "born_charges_e": [{"site": "K", "mean": 1.17, "tensor": [[0.69, 0, 0], [0, 1.57, 0], [0, 0, 1.25]]}, {"site": "Pd", "mean": 0.85, "tensor": [[1.23, 0, 0], [0, 1.23, 0], [0, 0, 0.09]]}, {"site": "Cl", "mean": -0.8, "tensor": [[-0.87, -0.33, 0], [-0.33, -0.87, 0], [0, 0, -0.65]]}]}, "measured": ["Measured: refractive index 1.71 (at 589 nm, in the basal plane).", "Measured: refractive index 1.522 (least principal value)."], "structure": {"cell": {"a": 7.002, "c": 4.008}, "sites": [["K", "2e", 0, 0.5, 0.5], ["Pd", "1a", 0, 0, 0], ["Cl", "4j", 0.2339, 0.2339, 0]], "relaxed_in": "r²SCAN+rVV10", "starting_structure": "a measured one from the Crystallography Open Database"}, "ground_state": {"method": "r²SCAN+rVV10", "program": "dft", "energy_above_hull_meV_per_atom": 0, "magnetic_order": "none"}, "run_times": {"this_property": ["HSE06 single point (7 atoms, 24 k-points): 10 s on 16 vCPUs (AMD EPYC).", "HSE06 DFPT permittivity and Born charges with their ground state (7 atoms, 24 k-points, further k-points of its own for the field's response): 27 s on 16 vCPUs (AMD EPYC).", "Together these used 9.9 vCPU-minutes."]}}